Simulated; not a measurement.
{"formula": "Zn0.125Mg0.875TiO3", "space_group": "R-3", "property": "random alloy", "of": {"alloy": "Zn1-xMgxTiO3", "x": 0.875}, "method": {"name": "r²SCAN on a special quasirandom cell of 120 atoms, at 0 K and without the entropy of mixing; the gap is HSE06's without spin–orbit coupling, self-consistent on one k-point, plus what a dense mesh adds in the end members, and with degenerate band edges averaged", "program": "The DFT code, and icet 4.0 for the arrangement"}, "notes": ["In our tests two codes' mixing energies differed by up to 1.3 meV per atom, which here would be 0.06 eV in the interaction parameter.", "The cell holds only 3 Zn atoms, so it is a rough stand-in for a random alloy.", "The distances are means over each shared site's 6 nearest atoms.", "The formation energy is relative to hcp Mg, hcp Zn, ω-Ti (lower in r²SCAN than its usual form) and O₂ molecules.", "Coordinates of k are in the reciprocal axes of the conventional cell."], "caution": "Some of these results are doubtful; see the notes after them.", "structure": {"cell": {"a": 5.055, "c": 13.882}, "sites": [[{"Zn": 0.125, "Mg": 0.875}, "6c", 0, 0, 0.1447], ["Ti", "6c", 0, 0, 0.3558], ["O", "18f", 0.0175, 0.3715, 0.9201]], "relaxed_in": "r²SCAN", "starting_structure": "one between the relaxed ZnTiO3 and MgTiO3, both begun in the structure of ZnTiO3, which is a calculated one from the Materials Project"}, "values": {"band_gap_eV": 5.16, "band_gap_with_spin_orbit_eV": 5.15, "gap_type": null, "bowing_at_this_x_eV": null, "end_members_gaps_in_this_structure_eV": {"ZnTiO3": 4.77, "MgTiO3": 5.31}, "mixing_energy_meV_per_atom": -0.4, "interaction_parameter_eV_per_shared_site": -0.017, "formation_energy_eV_per_atom": -3.168, "density_g_per_cm3": 4.06, "volume_Å3_per_atom": 10.24, "volume_above_vegards_law_percent": 0.0, "mean_nearest_neighbour_distances_Å": {"Zn–O": 2.12, "Mg–O": 2.1}}, "ground_state": {"method": "r²SCAN", "program": "dft", "energy_above_hull_meV_per_atom": 0}, "notes_on_the_results": {"notes": ["The valence top has only 31% of its weight near k = (0, 0, 0.14), unlike an end member's, so the gap counts as neither direct nor indirect. It may be narrower in a larger cell.", "The bowing has no value, since a band edge is unlike the end members'. Taken as they stand, the gaps would give 1.01 eV.", "That figure is of the gap from near k = (0, 0, 0.14) to near k = (0.09, 0.39, 0.33), which is 4.95 eV in ZnTiO3 and 5.31 in MgTiO3.", "The structure is the supercell's average, in ZnTiO3's symmetry, and the atoms lie up to 0.07 Å from its sites. A learned potential took the relaxation's first steps, and DFT finished it."], "on_the_method": {"known_error": "In our tests on 35 oxides of early transition metals to which it gave over 4 eV, HSE06's gap was always wider than the measured one, mostly an edge of absorption, by 1.0 eV on average."}}, "run_times": {"this_property": ["r²SCAN single point, 2 runs (10 atoms): 6 s (432 k-points) and 9 s (98 k-points, spin-polarised) on 4 vCPUs (Intel Xeon).", "r²SCAN relaxation (10 atoms, 98 k-points, 5 steps): 7 s on 4 vCPUs (Intel Xeon 6975P-C).", "r²SCAN single point with band energies, 3 runs (10 atoms, 98 k-points): from 5 s (bands at 30 k-points) to 11 s (bands at 31 k-points) on 4 vCPUs (Intel Xeon), summing to 23 s.", "The learned potential PET-MAD, first guess at the structure, which DFT may not use (10 atoms): 11 s on 4 vCPUs (AMD EPYC).", "r²SCAN single point, 4 runs (10 atoms): from 8 s (98 k-points, spin-polarised) to 13 s (432 k-points) on 4 vCPUs, summing to 41 s.", "r²SCAN relaxation (10 atoms, 98 k-points, 6 steps): 11 s on 4 vCPUs (Intel Xeon).", "r²SCAN relaxation (120 atoms, 2×2×2 k-mesh, 4 steps): 53 s on 16 vCPUs (Intel Xeon).", "r²SCAN single point with band energies, 5 runs (10 atoms): from 6 s (12 k-points, bands at 4 k-points) to 12 s (98 k-points, bands at 66 k-points) on 4 vCPUs (Intel Xeon), summing to 45 s.", "r²SCAN single point with band energies (120 atoms, 1 k-point, bands at 10 k-points): 45 s on 16 vCPUs (Intel Xeon).", "The learned potential PET-MAD, relaxations of the shaken end members, with the choice of their supercell (120 atoms): 42 s on 4 vCPUs (AMD EPYC).", "HSE06 single point with band energies, 4 runs (10 atoms, bands at 4 k-points): from 8 s (12 k-points) to 19 s (4×4×4 k-mesh) on 16 vCPUs, summing to 52 s.", "icet and the learned potential PET-MAD, search for a special quasirandom structure, and its relaxation to start DFT from (120 atoms): 39 s on 4 vCPUs (AMD EPYC).", "r²SCAN+SOC single point with band energies, 2 runs (10 atoms, 12 k-points, bands at 4 k-points): 12 to 13 s each on 4 vCPUs (Intel Xeon).", "HSE06 single point with unfolded bands (120 atoms, 1 k-point, bands at 4 k-points): 44 min on 16 vCPUs (Intel Xeon).", "Together these used 13 vCPU-hours.", "Its runs, timed or not, include those on its pure end members."]}}